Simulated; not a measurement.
{"formula": "Pd3Cu2Au8", "space_group": "P2/m", "property": "relaxed structure and formation energy", "method": {"name": "r²SCAN", "program": "dft", "known_error": "On alloys and other crystals with few anions or none in our tests, it missed measured formation enthalpies by 0.05 eV per atom and volumes by 1.5% on average. Its competing phases and elements may have used any of our builds. Put on one zero, their energies agreed within 0.13 meV per atom in nine of ten, but about one magnetic run in fifty ended in another state."}, "notes": ["A learned potential took the relaxation's first steps, and DFT finished it. No distortion of lower symmetry was looked for, except any that an order of spins or orbitals brings, so the crystal may be unstable against one.", "The values with spin–orbit coupling rest on a further run, with no atom moved. All the others leave it out.", "The hull is built from a list of measured and predicted phases of these elements, in the same method. Most of those were relaxed by a learned potential and then loosely by DFT, which in a few left the potential's cell as it was.", "In our tests the cohesive energies of 22 transition metals missed by 0.4 eV per atom on average, and a compound carries its elements' errors in proportion.", "The states at the Fermi level are averaged over about 0.1 eV.", "A label such as Pd1 counts that element's sites, in the structure's order.", "The formation energy is relative to fcc Pd (ferromagnetic in r²SCAN, unlike the real metal; the moments lower that metal by about 10 meV per Pd atom), fcc Cu and fcc Au.", "Our list of phases has no other structure of this formula, so none was compared."], "structure": {"cell": {"a": 6.404, "b": 4.039, "c": 8.449, "beta": 102.38}, "sites": [["Pd", "1a", 0, 0, 0], ["Pd", "2n", 0.2774, 0.5, 0.9224], ["Cu", "2m", 0.306, 0, 0.425], ["Au", "2m", 0.1087, 0, 0.6787], ["Au", "2m", 0.4368, 0, 0.1485], ["Au", "2n", 0.1522, 0.5, 0.2316], ["Au", "2n", 0.3916, 0.5, 0.6239]], "relaxed_in": "r²SCAN", "before_relaxation": {"source": "a calculated one from the Alexandria database", "space_group": "P2/m", "cell": {"a": 6.48, "b": 4.115, "c": 8.512, "beta": 102.76}, "sites": [["Pd", "1a", 0, 0, 0], ["Pd", "2n", 0.2768, 0.5, 0.9231], ["Cu", "2m", 0.306, 0, 0.4252], ["Au", "2m", 0.1094, 0, 0.6803], ["Au", "2m", 0.4377, 0, 0.1488], ["Au", "2n", 0.1531, 0.5, 0.2318], ["Au", "2n", 0.3902, 0.5, 0.6238]]}}, "values": {"formation_energy_eV_per_atom": -0.051, "energy_above_hull_meV_per_atom": 51, "cohesive_energy_eV_per_atom": 3.7, "band_gap_eV": 0.0, "states_at_fermi_level_per_eV_per_atom": 0.31, "unenhanced_sommerfeld_coefficient_mJ_per_K2_per_mol_of_atoms": 0.73, "density_g_per_cm3": 15.73, "volume_Å3_per_atom": 16.42, "magnetic_order": "none", "formation_energy_with_spin_orbit_eV_per_atom": -0.058, "band_gap_with_spin_orbit_eV": 0.0, "states_at_fermi_level_with_spin_orbit_per_eV_per_atom": 0.32, "dimensions_of_bonding": 3, "is_polar": false, "nearest_neighbours_Å": {"Cu–Cu": 2.54, "Cu–Au": 2.61, "Pd–Au": 2.77}, "neighbours": {"Pd1": "8 Au (2 at 2.81, 4 at 2.84 and 2 at 2.94 Å) and 4 Pd at 2.86 Å [cuboctahedron]", "Pd2": "9 Au at 2.77 to 2.92 Å and 3 Pd (2 at 2.86 and 1 at 2.87 Å) [cuboctahedron]", "Cu": "1 Cu at 2.54 Å and 9 Au at 2.61 to 2.89 Å", "Au1": "2 Cu at 2.61 and 2.71 Å, 6 Au at 2.82 to 3.04 Å and 3 Pd (2 at 2.92 and 1 at 2.94 Å)", "Au2": "1 Cu at 2.64 Å, 6 Au at 2.80 to 2.96 Å and 5 Pd (1 at 2.81, 2 at 2.82 and 2 at 2.87 Å) [cuboctahedron]", "Au3": "2 Cu at 2.65 Å, 4 Pd (1 at 2.78, 2 at 2.84 and 1 at 2.89 Å) and 6 Au (2 at 2.83, 3 at 2.91 and 1 at 3.34 Å)", "Au4": "4 Cu (2 at 2.61 and 2 at 2.89 Å), 7 Au (6 at 2.75 to 2.91 and 1 at 3.34 Å) and 1 Pd at 2.77 Å"}, "shortest_distances_of_other_pairs_Å": {"Pd–Cu": 3.7}, "lowest_mixture_of_other_formulas": [{"formula": "PdAu3", "space_group": "P4/mmm", "share_of_atoms": 0.692, "formation_energy_eV_per_atom": -0.094, "structure_is_by_analogy": true}, {"formula": "PdCu3Au2", "space_group": "P4/nmm", "share_of_atoms": 0.231, "formation_energy_eV_per_atom": -0.115, "structure_is_from": "our own calculations"}, {"formula": "PdCu2Au", "space_group": "I4/mmm", "share_of_atoms": 0.077, "formation_energy_eV_per_atom": -0.14, "structure_is_from": "OQMD"}], "energy_above_that_mixture_meV_per_atom": 51}, "notes_on_the_results": {"notes": ["No lower state came from starting with parallel spins."]}, "run_times": {"relaxation_and_ground_state": ["The learned potential PET-MAD, first guess at the structure, which DFT may not use (13 atoms): 14 s on 4 vCPUs (AMD EPYC).", "r²SCAN single point, 2 runs (13 atoms): 28 s (48 k-points, spin-polarised) and 36 s (144 k-points, light settings) on 4 vCPUs (Intel Xeon).", "r²SCAN single point, 3 runs (13 atoms): from 8 s (144 k-points, spin-polarised, light settings) to 15 s (420 k-points) on 16 vCPUs, summing to 37 s.", "r²SCAN relaxation (13 atoms, 180 k-points, 7 steps): 12 s on 16 vCPUs (AMD EPYC).", "r²SCAN single point with band energies (13 atoms, 240 k-points, bands at 306 k-points): 24 s on 16 vCPUs (AMD EPYC).", "r²SCAN single point with density of states (13 atoms, 105 k-points, 840-point k-mesh for the density of states): 16 s on 16 vCPUs (Intel Xeon).", "r²SCAN+SOC single point with density of states (13 atoms, 105 k-points, 840-point k-mesh for the density of states): 76 s on 16 vCPUs (Intel Xeon).", "Together these used 49 vCPU-minutes."]}}